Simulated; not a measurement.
{"formula": "PbZr3O8", "space_group": "I-42m", "property": "electronic permittivity and Born charges", "method": {"name": "HSE06 perturbation theory, with the ions held, on the structure from r²SCAN", "program": "dft", "known_error": "In our tests of HSE06 on 19 crystals without moments, the electronic permittivity was typically 2% from the measured one, and at worst 35% too low."}, "notes": ["The indices and the reflectance, at normal incidence, hold well below the gap and above the vibrations, and the polarisability is by Clausius and Mossotti's relation. A single permittivity is a mean over directions, and the single index and the reflectance follow from the mean electronic permittivity. The principal indices are listed lowest first, and the birefringence is their spread.", "Tensors have x along a and y in the plane of a and b, and a Born tensor is that of the atom at its site's listed position, with a row for each direction of the field. An element's sites are numbered in the structure's order.", "The structure's stability wasn't tested in HSE06.", "The values leave out spin–orbit coupling.", "The remaining notes are on the crystal's structure and ground state.", "The gap in r²SCAN is typically 20 to 30% too narrow, by our tests."], "values": {"electronic_permittivity": 5.01, "refractive_index": 2.24, "principal_refractive_indices": [2.149, 2.281, 2.281], "birefringence": 0.132, "reflectance_below_the_gap": 0.146, "electronic_polarisability_Å3_per_formula_unit": 19.2, "electronic_permittivity_tensor": [[5.2, 0, 0], [0, 5.2, 0], [0, 0, 4.62]], "born_charges_e": [{"site": "Pb", "mean": 4.55, "tensor": [[4.65, 0, 0], [0, 4.65, 0], [0, 0, 4.36]]}, {"site": "Zr1", "mean": 5.47, "tensor": [[5.78, 0, 0], [0, 5.78, 0], [0, 0, 4.84]]}, {"site": "Zr2", "mean": 5.45, "tensor": [[5.72, 0.25, 0], [-0.25, 5.72, 0], [0, 0, 4.9]]}, {"site": "O1", "mean": -2.76, "tensor": [[-2.9, 0.89, 0.23], [0.89, -2.9, 0.23], [0.23, 0.23, -2.47]]}, {"site": "O2", "mean": -2.47, "tensor": [[-2.57, -0.55, 0.24], [-0.55, -2.57, 0.24], [0.08, 0.08, -2.28]]}]}, "structure": {"cell": {"a": 5.143, "c": 10.653}, "sites": [["Pb", "2a", 0, 0, 0], ["Zr", "2b", 0, 0, 0.5], ["Zr", "4d", 0, 0.5, 0.25], ["O", "8i", 0.2284, 0.2284, 0.3429], ["O", "8i", 0.2474, 0.2474, 0.0982]], "relaxed_in": "r²SCAN", "starting_structure": "a guess, made by putting other elements into another crystal's structure, and relaxing or resizing it with learned potentials"}, "ground_state": {"method": "r²SCAN", "program": "dft", "energy_above_hull_meV_per_atom": 45, "magnetic_order": "none"}, "run_times": {"this_property": ["HSE06 single point (12 atoms, 32 k-points): 11 s on 16 vCPUs (AMD EPYC).", "HSE06 DFPT permittivity and Born charges with their ground state (12 atoms, 32 k-points): 2.9 min on 16 vCPUs (AMD EPYC).", "Together these used 49 vCPU-minutes."]}}